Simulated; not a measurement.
{"formula": "C9H8S3", "space_group": "P2_12_12_1", "property": "effective masses", "method": {"name": "r²SCAN+rVV10 without spin–orbit coupling or phonons, as the bare bands' conductivity masses, averaged over each edge's carriers at 300 K", "program": "The DFT code and BoltzTraP2 26.3.1"}, "notes": ["A carrier's mass is the harmonic mean over directions.", "The distance to the next band is the least at one k-point, among the states within 0.1 eV of the edge.", "A density-of-states mass gives the effective density of states at 300 K, and can lie under the conductivity mass where a band isn't parabolic.", "Values are capped at 50 mₑ. A heavier mass is only rough, and the interpolation's noise can make it far too light.", "Coordinates of k are in the reciprocal axes of the conventional cell.", "The remaining notes are on the crystal's structure and ground state.", "In a crystal of molecules, the gap in r²SCAN+rVV10 was typically 35 to 45% narrower than by G₀W₀ in our tests."], "caution": "Some of these results are doubtful; see the notes after them.", "values": {"electron_mass_mₑ": 2.5, "electron_masses_by_direction_mₑ": {"along a": 0.94, "along b": 9.1, "along c": "over 50"}, "electron_density_of_states_mass_mₑ": 5.5, "effective_density_of_conduction_states_at_300_K_per_cm3": 3.2e+20, "conduction_bottom_at": "zone-boundary point k = (0.5, 0, 0.5)", "distance_to_the_next_conduction_band_eV": 0.0, "hole_mass_mₑ": 19, "hole_masses_by_direction_mₑ": {"along a": 16, "along c": 21, "along b": 22}, "hole_density_of_states_mass_mₑ": 15, "effective_density_of_valence_states_at_300_K_per_cm3": 1.5e+21, "valence_top_at": "near k = (0.2, 0, 0)", "distance_to_the_next_valence_band_eV": 0.0}, "structure": {"cell": {"a": 5.519, "b": 10.077, "c": 16.128}, "sites": [["C", "4a", 0.0674, 0.112, 0.4314], ["C", "4a", 0.0761, 0.8138, 0.6337], ["C", "4a", 0.0798, 0.25, 0.4283], ["C", "4a", 0.0798, 0.3439, 0.1935], ["C", "4a", 0.1038, 0.8217, 0.1099], ["C", "4a", 0.1267, 0.5452, 0.1048], ["C", "4a", 0.1299, 0.3958, 0.106], ["C", "4a", 0.1907, 0.382, 0.6438], ["C", "4a", 0.2012, 0.2446, 0.6458], ["H", "4a", -0.0032, 0.3562, 0.0624], ["H", "4a", 0.0385, 0.4327, 0.6722], ["H", "4a", 0.1147, 0.8437, 0.2945], ["H", "4a", 0.0561, 0.1886, 0.6746], ["H", "4a", 0.0969, 0.9294, 0.1114], ["H", "4a", 0.1697, 0.405, 0.2403], ["H", "4a", 0.2093, 0.0562, 0.4621], ["H", "4a", 0.2318, 0.3007, 0.4566], ["S", "4a", 0.0758, 0.6714, 0.5734], ["S", "4a", 0.1295, 0.4313, 0.8773], ["S", "4a", 0.1891, 0.1753, 0.2042]], "relaxed_in": "r²SCAN+rVV10", "starting_structure": "a measured one from the Crystallography Open Database"}, "ground_state": {"method": "r²SCAN+rVV10", "program": "dft", "energy_above_hull_meV_per_atom": 149, "magnetic_order": "none"}, "notes_on_the_results": {"notes": ["Electrons, whose edge lies at the zone-boundary point k = (0.5, 0, 0.5): 0.94 mₑ along a, 9.08 along b and 600 along c, with a harmonic mean of 2.55. Their density-of-states mass, with all bands and valleys, is 5.48 mₑ. Two bands meet at the edge, to within 5 meV."], "on_the_method": {"known_error": "We have no test on crystals of molecules or on bands as narrow as its holes', whose masses depend strongly on the functional, and whose real carriers often hop as small polarons."}}, "run_times": {"this_property": ["r²SCAN+rVV10 single point with band energies, 6 runs (80 atoms, 12 k-points): from 20 s (bands at 18 k-points) to 2.9 min (bands at 320 k-points) on 16 vCPUs (Intel Xeon), summing to 9.3 min.", "BoltzTraP2, band interpolation and Boltzmann transport (80 atoms, 12 bands, 272 irreducible k-points): 4 s on 4 vCPUs (AMD EPYC).", "Together these used 2.5 vCPU-hours."]}}